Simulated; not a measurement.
{"formula": "La2Pt4GaAl", "space_group": "P-3m1", "property": "electric field gradients and quadrupole couplings", "method": {"name": "r²SCAN", "program": "dft", "known_error": "These runs use's own PAW data, which differ from the ground state's."}, "notes": ["The gradients are for atoms at rest. Vzz is the tensor's principal value of largest size. A coupling is the size of eQVzz/h, for the isotope's tabulated quadrupole moment Q (Stone, IAEA, INDC(NDS)-0833, 2021). A site's number counts its element's sites in the structure's order.", "Spin–orbit coupling is left out, which can move the gradients at and beside Pt. In our tests it moved some heavy elements' by next to nothing, and Bi's in Bi₂Se₃ by over half."], "caution": "Some of these results are doubtful; see the notes after them.", "structure": {"cell": {"a": 4.377, "c": 10.027}, "sites": [["La", "2d", "1/3", "2/3", 0.2484], ["Pt", "2d", "1/3", "2/3", 0.565], ["Pt", "2d", "1/3", "2/3", 0.9338], ["Ga", "1a", 0, 0, 0], ["Al", "1b", 0, 0, 0.5]], "relaxed_in": "r²SCAN", "starting_structure": "a calculated one from the Open Quantum Materials Database"}, "values": {"sites": {"La": {"Vzz_1e21_V_per_m2": -10.8, "asymmetry": 0.0, "isotope": "139La", "quadrupole_coupling_size_MHz": 54.0, "highest_NQR_line_MHz": 11.6}, "Pt1": {"Vzz_1e21_V_per_m2": 19.0, "asymmetry": 0.0, "Vzz_axis": "along c"}, "Pt2": {"Vzz_1e21_V_per_m2": 18.1, "asymmetry": 0.0, "Vzz_axis": "along c"}, "Ga": {"Vzz_1e21_V_per_m2": 8.57, "asymmetry": 0.0, "isotope": "69Ga", "quadrupole_coupling_size_MHz": 35.4, "highest_NQR_line_MHz": 17.7}, "Al": {"Vzz_1e21_V_per_m2": 3.16, "asymmetry": 0.0, "isotope": "27Al", "quadrupole_coupling_size_MHz": 11.2, "highest_NQR_line_MHz": 3.36}}}, "ground_state": {"method": "r²SCAN", "program": "dft", "energy_above_hull_meV_per_atom": 41, "magnetic_order": "none"}, "notes_on_the_results": {"notes": ["By Löwdin's projections in the DFT code, Pt1's d orbitals hold 9.06 electrons, and dxy + dx²−y² − (dxz + dyz)/2 − dz² is −0.08, with z along the axis of Vzz; Pt2's d orbitals hold 9.03 electrons, and dxy + dx²−y² − (dxz + dyz)/2 − dz² is −0.09, with z along the axis of Vzz. These counts move charge from anions to cations, so they compare only between sites with like neighbours, and to about 0.03 electron. A positive imbalance makes Vzz more positive, but uneven p orbitals, which aren't counted, often outweigh it.", "The gradient at Pt1 and Pt2 is what is left of large parts that cancel.", "At La, Ga and Al, a coarser mesh of k-points may change the gradient by up to a quarter, or by 0.04 × 10²¹ V/m² where it is small.", "We haven't compared a gradient at Pt1 and Pt2 with measurement, so the known error doesn't cover it."]}, "run_times": {"this_property": ["r²SCAN single point with electric field gradients (8 atoms, 2,888 k-points): 78 s on 4 vCPUs (Intel Xeon).", "r²SCAN single point with electric field gradients on a coarser k-mesh as a check (8 atoms, 1,125 k-points): 34 s on 4 vCPUs (Intel Xeon).", "r²SCAN single point (8 atoms, 605 k-points): 22 s on 4 vCPUs (Intel Xeon).", "Together these used 8.9 vCPU-minutes."]}}